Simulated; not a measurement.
{"material": "amorphous SiO₂/largely crystalline HfO₂ with an oxide layer of 75% Ga and 25% Te", "family": "dipole layers between amorphous silica and largely crystalline hafnia", "design": {"dopant": "Te", "codopant": "Ga", "share": 75}, "added_cations_1e14_per_cm2": {"Ga": 5.44, "Te": 1.81}, "method": "Learned potentials made this structure. NEP89 quenched the two films, and PET-MAD relaxed them, and then, with every mass set to 25 u, melted the middle of the stack at 5000 K, held it at 3200 K for 4.5 ps, cooled it to 1400 K in 9 ps and then to 100 K, and relaxed it. r²SCAN at 500 eV (PAW, Γ point, dipole correction) then relaxed it for up to 12 steps, towards 0.12 eV/Å. Atoms tagged 0 stayed where the potentials put them, and those tagged 2 moved as one body. The undoped stacks' and crystalline oxides' values were calculated beforehand in the DFT code, with the same PAW files. A threshold shift is the vacuum step of a blank, which is the same stack with a layer of HfO₂, less this stack's.", "check_against_measurements": "This method missed its check: for six elements, differences between mean shifts were 0.32 V off, where 0.25 was allowed and predicting no change gives 0.44. That supports a large change's direction, and not its size. The other quantities are unchecked. No measured shift was compared for Ga. No measured shift was compared for Te.", "limits": "There is no silicon channel, gate metal or fixed charge, and the layer was put at the interface by hand. The potentials have no explicit long-range electrostatics. PET-MAD's energies favour large dipoles more than r²SCAN's do, so it probably exaggerates differences between layers. The slab's free faces can set its gap. The melt's height is fixed by an assumed volume for each oxide, which the added thickness mostly repeats.", "note": "This is one small glass. Its step scatters from glass to glass by 0.6 to 1.2 V, depending on the layer, so only the mean of many is a prediction. A state's shares are as the DFT code divides it among the atoms, and another division would give other shares.", "zero_of_the_shifts": "The blank only adds HfO₂ to HfO₂, which should shift nothing, yet its vacuum step lies 0.26 ± 0.05 V from that of the stack with no layer, for an unknown cause. So the zero of these shifts is unsure by about that much, and those from the blank were mostly more negative than the measured ones. This layer's mean shift is negative from the blank and positive from the stack with no layer, so the calculation doesn't show which way it moves a threshold.", "threshold_shift_of_all_cells_V": {"mean": -0.071, "standard_error": 0.067, "cells": 128, "mean_from_the_stack_with_no_layer": 0.193}, "r2SCAN": {"vacuum_step_hafnia_less_silica_eV": -1.601, "slab_gap_eV": 3.796, "highest_filled_state_shares": {"Si": 0.0, "O": 0.94, "Hf": 0.01, "Ga": 0.04, "Te": 0.01}, "lowest_empty_state_shares": {"Si": 0.0, "O": 0.4, "Hf": 0.58, "Ga": 0.02, "Te": 0.0}, "threshold_shift_V": -0.331, "largest_force_left_eV_per_angstrom": 0.112, "dopants": {"Ga": {"effective_coordination_number": 4.27, "oxygen_bond_angstrom": 1.887, "share_of_its_oxygens_on_Si": 0.29, "share_of_its_oxygens_on_Hf": 0.67}, "Te": {"effective_coordination_number": 2.95, "oxygen_bond_angstrom": 1.871, "share_of_its_oxygens_on_Si": 0.17, "share_of_its_oxygens_on_Hf": 0.67}}, "Si_O_Si_bridges": 44, "oxygens_on_one_Si": 8, "O_O_bonds": 0}, "structure_from_the_learned_potentials": {"cell_angstrom": [10.5, 10.5, 29.0], "elements": "Si O O O O Si Si O O O Si O Si O O Si Si O Si Si O O O O O O O Si O O Si O O O O O O O Si O Si Si O O Si O Si O O O O Si O O O O Si O O O Si O O Si O O Si O O Si Si Si O Hf Hf O O O O O O O O Hf O Hf O O O O O Hf O Hf O Hf O O O O O Hf Hf O O Hf Hf O O O O O Hf Hf O O O O Hf Hf O O O O Hf Hf O O O O Hf Hf O O Hf Hf O Hf Hf O O O Hf O O O Ga O O Ga O O Ga O Ga O Te O Te Ga O O O Ga O", "tags": "000001011011011100101010101100101100001101100101011011011110000110100100221222121111112221212121122121112212111222111122122112111222222112212211111111111111111111111", "positions_angstrom": [[2.89, 8.423, 5.811], [7.888, 6.806, 6.16], [8.286, 2.009, 7.138], [9.665, 8.575, 5.663], [4.387, 8.602, 5.236], [8.403, 1.007, 12.544], [6.776, 9.222, 8.693], [3.178, 2.056, 10.124], [3.783, 6.692, 9.477], [8.072, 8.752, 7.829], [10.415, 9.436, 13.558], [9.091, 5.53, 13.576], [1.938, 3.24, 6.878], [6.976, 10.424, 9.689], [9.43, 8.161, 13.662], [7.956, 4.492, 9.154], [1.843, 8.073, 8.352], [3.144, 2.26, 6.399], [9.203, 6.861, 12.72], [1.388, 6.0, 6.353], [5.572, 1.662, 10.798], [4.971, 0.527, 5.646], [10.478, 6.908, 11.628], [1.742, 9.541, 5.454], [8.947, 3.337, 9.614], [8.966, 5.626, 8.348], [7.298, 5.3, 10.334], [7.28, 2.512, 14.745], [0.643, 9.047, 7.811], [0.4, 2.81, 6.574], [9.912, 2.107, 10.02], [2.182, 4.626, 6.115], [0.819, 9.302, 12.216], [8.229, 3.459, 15.653], [7.006, 9.18, 5.401], [5.868, 2.868, 6.09], [1.496, 6.551, 7.885], [10.315, 5.756, 6.056], [1.263, 7.918, 11.476], [6.5, 7.858, 9.669], [8.16, 8.385, 6.235], [6.052, 0.122, 11.028], [7.074, 0.079, 12.283], [10.125, 0.452, 6.184], [8.85, 5.644, 6.724], [0.729, 2.765, 10.693], [0.329, 9.528, 6.273], [1.75, 8.351, 9.943], [4.987, 1.571, 8.15], [7.888, 2.392, 13.218], [2.689, 7.404, 12.027], [9.874, 1.693, 7.155], [9.147, 1.234, 11.12], [4.851, 9.54, 11.114], [2.157, 7.042, 5.376], [7.766, 7.204, 11.949], [6.74, 6.722, 10.815], [2.635, 4.64, 10.819], [9.478, 0.264, 13.5], [5.635, 9.435, 7.566], [4.702, 1.822, 6.557], [6.578, 3.609, 8.452], [3.113, 8.473, 7.428], [4.048, 5.346, 10.324], [0.86, 9.516, 14.873], [1.97, 3.516, 8.463], [2.111, 3.275, 10.055], [10.328, 1.296, 8.64], [8.047, 4.34, 6.26], [4.702, 2.347, 9.614], [7.188, 3.207, 6.982], [5.518, 9.542, 5.953], [3.449, 2.262, 21.936], [10.448, 0.792, 23.329], [3.113, 9.428, 15.968], [6.944, 2.262, 21.941], [5.193, 4.749, 23.706], [5.199, 7.19, 23.757], [5.309, 0.762, 19.944], [5.2, 9.999, 23.702], [4.02, 0.452, 14.804], [5.46, 5.964, 19.133], [2.171, 7.463, 16.679], [3.327, 0.065, 19.652], [6.942, 0.685, 17.939], [10.372, 4.801, 19.595], [10.445, 4.79, 21.749], [10.443, 7.513, 21.944], [10.453, 10.041, 21.745], [3.331, 9.255, 18.139], [1.701, 9.996, 23.7], [4.924, 7.749, 18.228], [3.446, 4.79, 21.751], [3.469, 4.926, 19.505], [10.446, 2.264, 21.943], [6.941, 4.787, 19.64], [6.991, 8.434, 18.159], [3.446, 7.511, 21.947], [8.694, 4.749, 23.705], [8.703, 3.56, 20.086], [6.95, 7.509, 21.938], [8.688, 2.263, 18.218], [8.991, 7.514, 17.94], [1.678, 8.995, 20.137], [1.7, 1.938, 23.753], [3.449, 0.792, 23.328], [6.977, 9.932, 16.403], [8.692, 7.194, 23.764], [7.193, 0.975, 15.244], [8.454, 5.992, 19.281], [0.329, 6.543, 18.721], [3.452, 10.036, 21.746], [6.947, 6.043, 23.333], [8.695, 3.379, 22.232], [6.831, 3.265, 18.241], [1.485, 1.031, 19.363], [3.181, 6.845, 19.168], [4.764, 4.003, 9.774], [6.945, 0.794, 23.332], [8.696, 8.629, 22.229], [8.763, 0.896, 19.684], [1.694, 4.746, 23.705], [8.7, 10.002, 23.697], [5.252, 8.776, 20.063], [1.789, 2.294, 17.52], [1.696, 8.627, 22.229], [0.57, 4.638, 15.784], [3.64, 1.799, 18.353], [9.887, 1.155, 17.114], [5.194, 1.942, 23.759], [5.195, 3.382, 22.231], [5.199, 8.627, 22.23], [1.69, 7.188, 23.759], [6.947, 10.039, 21.748], [10.442, 6.042, 23.335], [6.982, 9.952, 19.655], [1.711, 4.021, 20.153], [1.697, 3.38, 22.229], [3.443, 6.041, 23.336], [2.863, 2.76, 15.798], [8.694, 1.942, 23.758], [6.947, 4.787, 21.75], [10.447, 10.227, 19.69], [0.157, 9.008, 18.036], [8.77, 8.852, 20.072], [8.787, 6.294, 16.515], [10.499, 10.08, 16.431], [5.669, 3.008, 14.763], [10.461, 3.344, 18.216], [2.023, 5.572, 16.273], [5.022, 6.506, 16.578], [1.834, 0.425, 16.68], [9.351, 4.998, 15.338], [3.71, 8.149, 14.498], [5.4, 2.191, 18.8], [2.649, 4.446, 17.741], [3.892, 2.261, 14.354], [3.216, 5.365, 14.822], [4.662, 6.545, 14.729], [1.718, 7.818, 18.512], [5.203, 6.248, 11.369], [8.787, 9.126, 16.391], [5.072, 3.609, 20.09], [3.997, 7.958, 10.879], [5.128, 9.165, 16.514]]}, "structure_after_r2SCAN": {"cell_angstrom": [10.5, 10.5, 29.0], "elements": "Si O O O O Si Si O O O Si O Si O O Si Si O Si Si O O O O O O O Si O O Si O O O O O O O Si O Si Si O O Si O Si O O O O Si O O O O Si O O O Si O O Si O O Si O O Si Si Si O Hf Hf O O O O O O O O Hf O Hf O O O O O Hf O Hf O Hf O O O O O Hf Hf O O Hf Hf O O O O O Hf Hf O O O O Hf Hf O O O O Hf Hf O O O O Hf Hf O O Hf Hf O Hf Hf O O O Hf O O O Ga O O Ga O O Ga O Ga O Te O Te Ga O O O Ga O", "tags": "000001011011011100101010101100101100001101100101011011011110000110100100221222121111112221212121122121112212111222111122122112111222222112212211111111111111111111111", "positions_angstrom": [[2.89, 8.423, 5.811], [7.888, 6.806, 6.16], [8.286, 2.009, 7.138], [9.665, 8.575, 5.663], [4.387, 8.602, 5.236], [8.402, 1.187, 12.525], [6.776, 9.222, 8.693], [3.203, 2.08, 10.131], [3.76, 6.739, 9.505], [8.072, 8.752, 7.829], [10.436, 9.654, 13.503], [9.131, 5.754, 13.557], [1.938, 3.24, 6.878], [7.001, 10.407, 9.708], [9.428, 8.39, 13.584], [7.956, 4.505, 9.154], [1.843, 8.073, 8.352], [3.144, 2.26, 6.399], [9.208, 7.064, 12.669], [1.388, 6.0, 6.353], [5.616, 1.718, 10.761], [4.971, 0.527, 5.646], [10.47, 7.097, 11.582], [1.742, 9.541, 5.454], [8.973, 3.369, 9.594], [8.966, 5.626, 8.348], [7.305, 5.328, 10.333], [7.397, 2.859, 14.642], [0.643, 9.047, 7.811], [0.4, 2.81, 6.574], [9.926, 2.135, 10.004], [2.182, 4.626, 6.115], [0.832, 9.489, 12.155], [8.387, 3.745, 15.581], [7.006, 9.18, 5.401], [5.868, 2.868, 6.09], [1.496, 6.551, 7.885], [10.315, 5.756, 6.056], [1.274, 8.078, 11.464], [6.461, 7.852, 9.635], [8.16, 8.385, 6.235], [6.08, 0.179, 11.036], [7.076, 0.238, 12.316], [10.125, 0.452, 6.184], [8.85, 5.644, 6.724], [0.747, 2.77, 10.692], [0.329, 9.528, 6.273], [1.789, 8.428, 9.926], [4.987, 1.571, 8.15], [7.966, 2.646, 13.105], [2.679, 7.549, 12.055], [9.874, 1.693, 7.155], [9.124, 1.275, 11.079], [4.894, 9.58, 11.139], [2.157, 7.042, 5.376], [7.751, 7.308, 11.905], [6.73, 6.747, 10.801], [2.648, 4.657, 10.829], [9.507, 0.49, 13.486], [5.635, 9.435, 7.566], [4.702, 1.822, 6.557], [6.578, 3.609, 8.452], [3.113, 8.473, 7.428], [4.048, 5.38, 10.324], [0.917, 9.777, 14.788], [1.97, 3.516, 8.463], [2.127, 3.29, 10.056], [10.328, 1.296, 8.64], [8.047, 4.34, 6.26], [4.715, 2.385, 9.594], [7.188, 3.207, 6.982], [5.518, 9.542, 5.953], [3.547, 2.8, 21.816], [10.546, 1.33, 23.209], [3.237, 9.834, 15.821], [7.042, 2.8, 21.821], [5.291, 5.287, 23.586], [5.297, 7.728, 23.637], [5.452, 1.26, 19.761], [5.298, 10.537, 23.582], [4.116, 0.872, 14.635], [5.565, 6.45, 19.035], [2.335, 7.877, 16.568], [3.47, 0.524, 19.519], [7.191, 1.1, 17.801], [10.474, 5.278, 19.474], [10.543, 5.328, 21.629], [10.541, 8.051, 21.824], [10.552, 10.579, 21.625], [3.414, 9.715, 18.002], [1.799, 10.534, 23.58], [5.028, 8.21, 18.118], [3.544, 5.328, 21.631], [3.564, 5.419, 19.401], [10.544, 2.802, 21.823], [7.048, 5.275, 19.52], [7.108, 8.878, 18.061], [3.545, 8.049, 21.826], [8.792, 5.287, 23.585], [8.793, 4.053, 19.962], [7.049, 8.047, 21.818], [8.787, 2.718, 18.138], [9.127, 7.953, 17.827], [1.781, 9.488, 20.02], [1.799, 2.476, 23.633], [3.547, 1.33, 23.208], [7.107, 10.307, 16.306], [8.79, 7.732, 23.644], [7.279, 1.327, 15.133], [8.558, 6.484, 19.195], [0.456, 7.001, 18.598], [3.551, 10.574, 21.626], [7.045, 6.581, 23.213], [8.793, 3.917, 22.111], [6.925, 3.72, 18.134], [1.627, 1.503, 19.239], [3.29, 7.332, 19.078], [4.748, 4.049, 9.724], [7.044, 1.332, 23.212], [8.794, 9.167, 22.109], [8.876, 1.403, 19.638], [1.792, 5.284, 23.585], [8.798, 10.54, 23.577], [5.33, 9.3, 19.93], [1.846, 2.702, 17.381], [1.794, 9.165, 22.109], [0.739, 5.016, 15.679], [3.728, 2.24, 18.221], [10.148, 1.556, 17.196], [5.292, 2.48, 23.639], [5.294, 3.92, 22.111], [5.298, 9.165, 22.11], [1.788, 7.726, 23.639], [7.045, 10.577, 21.628], [10.54, 6.58, 23.214], [7.112, 10.435, 19.527], [1.804, 4.522, 20.043], [1.795, 3.918, 22.109], [3.542, 6.579, 23.216], [3.03, 3.175, 15.723], [8.792, 2.48, 23.638], [7.046, 5.325, 21.63], [10.56, 10.728, 19.545], [0.296, 9.442, 17.925], [8.895, 9.353, 19.946], [8.935, 6.664, 16.449], [10.638, 10.504, 16.32], [5.81, 3.4, 14.674], [10.539, 3.832, 18.093], [2.177, 5.986, 16.173], [5.187, 6.952, 16.468], [1.952, 0.846, 16.473], [9.494, 5.325, 15.311], [3.89, 8.547, 14.367], [5.452, 2.721, 18.67], [2.773, 4.889, 17.648], [4.018, 2.69, 14.259], [3.387, 5.776, 14.738], [4.823, 6.948, 14.631], [1.84, 8.294, 18.39], [5.199, 6.26, 11.371], [8.93, 9.546, 16.282], [5.158, 4.104, 19.971], [3.993, 8.023, 10.882], [5.232, 9.608, 16.417]]}, "run_times": ["melt and quench of 2 cells with the learned potential PET-MAD, 64 runs (165 atoms): 2,039 to 6,008 s each on 4 vCPUs (AMD EPYC, Intel Xeon).", "r²SCAN relaxation, 128 runs (165 atoms): 120 to 684 s each on 16 vCPUs (AMD EPYC, Intel Xeon).", "HSE06 single point, 4 runs (165 atoms): 611 to 783 s each on 16 vCPUs (AMD EPYC)."]}